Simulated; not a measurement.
{"material": "amorphous SiO₂/largely crystalline HfO₂ with an oxide layer of 75% Yb and 25% Ba", "family": "dipole layers between amorphous silica and largely crystalline hafnia", "design": {"dopant": "Ba", "codopant": "Yb", "share": 75}, "added_cations_1e14_per_cm2": {"Ba": 1.81, "Yb": 5.44}, "method": "Learned potentials made this structure. NEP89 quenched the two films, and PET-MAD relaxed them, and then, with every mass set to 25 u, melted the middle of the stack at 5000 K, held it at 3200 K for 4.5 ps, cooled it to 1400 K in 9 ps and then to 100 K, and relaxed it. r²SCAN in VASP at 420 eV (PAW, Γ point, dipole correction) then relaxed it for up to 12 steps, towards 0.12 eV/Å. Atoms tagged 0 stayed where the potentials put them, and those tagged 2 moved as one body. A threshold shift is the vacuum step of a blank, which is the same stack with a layer of HfO₂, less this stack's. The learned potential is poor for open 4f shells, so it melted Lu in place of Yb, and only the DFT relaxation tells the two apart. There Yb is trivalent, with its 4f electrons held in the core, so their levels are left out of the gap. Our DFT code has no PAW file of Eu, Gd or Yb with 4f in the core, so VASP calculated these cells. The undoped ones are our DFT code's.", "check_against_measurements": "This method missed its check: for six elements, differences between mean shifts were 0.32 V off, where 0.25 was allowed and predicting no change gives 0.44. That supports a large change's direction, and not its size. The other quantities are unchecked. No measured shift was compared for Ba. No measured shift was compared for Yb.", "limits": "There is no silicon channel, gate metal or fixed charge, and the layer was put at the interface by hand. The potentials have no explicit long-range electrostatics. PET-MAD's energies favour large dipoles more than r²SCAN's do, so it probably exaggerates differences between layers. The slab's free faces can set its gap. The melt's height is fixed by an assumed volume for each oxide, which the added thickness mostly repeats.", "note": "This is one small glass. Its step scatters from glass to glass by 0.6 to 1.2 V, depending on the layer, so only the mean of many is a prediction. A state's shares are of its weight inside VASP's PAW spheres, and another division would give other shares.", "zero_of_the_shifts": "The blank only adds HfO₂ to HfO₂, which should shift nothing, yet its vacuum step lies 0.26 ± 0.05 V from that of the stack with no layer, for an unknown cause. So the zero of these shifts is unsure by about that much, and those from the blank were mostly more negative than the measured ones.", "threshold_shift_of_all_cells_V": {"mean": -0.688, "standard_error": 0.084, "cells": 128, "mean_from_the_stack_with_no_layer": -0.423}, "r2SCAN": {"vacuum_step_hafnia_less_silica_eV": -0.954, "slab_gap_eV": 4.146, "highest_filled_state_shares": {"O": 0.92, "Si": 0.0, "Hf": 0.06, "Yb": 0.02, "Ba": 0.01}, "lowest_empty_state_shares": {"O": 0.14, "Si": 0.0, "Hf": 0.86, "Yb": 0.0, "Ba": 0.0}, "threshold_shift_V": -0.312, "largest_force_left_eV_per_angstrom": 0.137, "dopants": {"Ba": {"effective_coordination_number": 6.67, "oxygen_bond_angstrom": 2.75, "share_of_its_oxygens_on_Si": 0.33, "share_of_its_oxygens_on_Hf": 0.73}, "Yb": {"effective_coordination_number": 5.03, "oxygen_bond_angstrom": 2.214, "share_of_its_oxygens_on_Si": 0.62, "share_of_its_oxygens_on_Hf": 0.38}}, "Si_O_Si_bridges": 41, "oxygens_on_one_Si": 14, "O_O_bonds": 0}, "structure_from_the_learned_potentials": {"cell_angstrom": [10.5, 10.5, 29.0], "elements": "O O Si O O O O O O Si Si O Si Si Si O O O Si O O O Si O O O Si Si O O Si O O O Si O Si O O Si O O O O O Si O Si O Si Si O O Si Si Si O O O O O Si O O O O Si Si O O O O Hf O O Hf Hf O O Hf O O O Hf O O O O O O O O O Hf O O O Hf Hf O O Hf O Hf O O Hf O Hf O Hf O O O Hf O Hf Hf O O O O O Hf Hf O Hf Hf Hf Hf O O O O O O Hf O O O O Hf O O O Yb Ba O Yb Yb O Ba Yb O Yb O O O O O O O Yb", "tags": "0111101110000010111110111110000101101110001000100110001101101110110101012112212111112221121122221122211112222121211112222211211211111122112222221111111111111111111", "positions_angstrom": [[4.499, 5.243, 7.947], [2.843, 2.933, 12.095], [7.992, 5.875, 12.341], [8.402, 5.3, 10.898], [3.271, 8.597, 12.213], [5.368, 9.921, 7.777], [8.298, 9.886, 13.352], [1.261, 8.1, 14.196], [10.375, 6.816, 9.904], [0.792, 3.009, 8.598], [7.914, 2.068, 6.323], [8.447, 5.785, 8.456], [2.76, 0.124, 5.583], [0.438, 2.083, 5.813], [8.799, 6.457, 9.837], [2.792, 8.955, 5.169], [2.212, 2.736, 9.419], [7.725, 7.694, 10.189], [1.279, 6.237, 10.504], [7.131, 7.597, 17.443], [3.493, 0.535, 11.598], [0.823, 3.657, 5.428], [6.22, 7.582, 10.829], [6.152, 0.948, 9.789], [1.503, 6.843, 11.964], [9.147, 0.395, 10.64], [2.392, 1.4, 12.462], [3.788, 9.513, 7.97], [1.086, 4.467, 7.879], [6.609, 2.054, 5.318], [2.963, 7.455, 6.0], [5.153, 6.859, 9.887], [4.731, 3.863, 5.693], [5.139, 3.483, 14.042], [4.009, 5.823, 9.37], [4.02, 1.155, 5.164], [2.596, 3.667, 10.689], [1.282, 4.646, 10.785], [7.618, 2.407, 14.482], [8.201, 5.135, 6.999], [9.337, 1.757, 5.57], [6.716, 5.608, 6.43], [8.85, 2.438, 12.102], [8.079, 3.522, 7.027], [2.84, 0.066, 7.202], [6.01, 0.874, 8.192], [3.931, 4.578, 10.423], [5.057, 2.26, 5.85], [9.622, 5.495, 6.229], [9.952, 1.691, 11.03], [5.958, 2.132, 14.294], [3.342, 8.028, 7.477], [1.396, 0.926, 5.122], [5.08, 5.308, 6.418], [3.947, 9.577, 11.125], [7.256, 6.876, 15.982], [7.493, 1.018, 7.514], [0.839, 1.358, 11.861], [9.904, 3.779, 14.158], [1.676, 6.366, 6.017], [2.54, 6.532, 9.506], [8.554, 3.275, 13.471], [10.16, 2.702, 9.731], [4.261, 6.503, 5.62], [3.523, 9.432, 9.585], [6.118, 5.742, 15.73], [0.707, 5.04, 6.366], [2.347, 7.593, 13.101], [0.707, 1.94, 7.395], [9.129, 6.77, 12.904], [5.08, 1.998, 7.463], [5.976, 0.885, 13.264], [8.99, 4.724, 22.338], [9.552, 3.219, 16.759], [3.25, 2.813, 19.211], [3.739, 2.137, 23.444], [7.239, 2.138, 23.446], [2.085, 9.449, 16.416], [5.488, 6.086, 23.819], [1.958, 9.17, 18.448], [1.959, 0.036, 20.104], [5.534, 7.444, 19.478], [7.52, 4.836, 18.242], [9.051, 8.936, 18.087], [0.235, 8.86, 22.062], [8.991, 3.282, 23.868], [3.738, 8.859, 22.06], [1.481, 5.403, 15.869], [0.549, 2.755, 19.1], [3.742, 6.138, 21.86], [8.842, 6.404, 15.813], [3.82, 10.457, 18.178], [7.233, 8.858, 22.061], [8.983, 9.972, 22.346], [7.236, 6.14, 21.86], [8.984, 0.838, 23.818], [1.937, 5.093, 20.132], [0.312, 6.47, 19.683], [5.486, 9.976, 22.349], [7.243, 3.609, 22.052], [1.988, 3.279, 23.862], [0.052, 1.004, 19.804], [8.946, 9.454, 16.093], [10.136, 4.891, 15.858], [8.681, 2.044, 19.569], [0.239, 6.14, 21.859], [5.491, 4.726, 22.337], [5.487, 0.841, 23.825], [0.235, 7.383, 23.449], [8.867, 7.42, 19.492], [3.737, 7.384, 23.448], [5.461, 10.076, 20.222], [8.982, 8.528, 23.873], [5.43, 5.055, 20.199], [9.179, 3.757, 18.68], [2.011, 7.658, 19.936], [7.152, 6.194, 19.675], [0.237, 2.136, 23.442], [1.986, 6.084, 23.815], [3.741, 3.608, 22.05], [1.987, 0.837, 23.816], [0.234, 0.889, 21.859], [5.108, 9.314, 16.101], [7.164, 0.717, 19.778], [7.233, 7.383, 23.45], [6.451, 6.606, 12.174], [2.005, 3.788, 18.049], [1.986, 9.971, 22.344], [5.363, 8.944, 18.068], [3.696, 6.31, 19.628], [2.453, 0.993, 14.012], [0.154, 5.141, 18.094], [3.429, 5.257, 17.916], [0.117, 10.391, 18.148], [3.744, 0.889, 21.861], [1.986, 8.527, 23.871], [3.972, 1.153, 19.797], [9.095, 5.01, 20.286], [7.234, 0.889, 21.862], [0.239, 3.609, 22.048], [5.484, 8.53, 23.878], [1.99, 4.723, 22.337], [8.987, 6.086, 23.817], [5.489, 3.284, 23.863], [9.003, 10.076, 20.172], [5.262, 5.524, 13.858], [0.192, 1.102, 15.614], [7.196, 10.066, 18.129], [2.476, 7.264, 16.013], [7.262, 0.325, 11.541], [3.448, 6.734, 14.014], [5.415, 3.671, 17.402], [9.407, 8.338, 14.221], [7.132, 7.897, 14.725], [3.517, 0.528, 15.942], [0.398, 7.842, 17.979], [5.548, 1.468, 15.723], [7.553, 4.587, 13.221], [2.365, 2.342, 16.697], [5.765, 2.001, 19.321], [5.614, 9.069, 11.239], [3.537, 7.829, 17.935], [6.926, 10.012, 15.07]]}, "structure_after_r2SCAN": {"cell_angstrom": [10.5, 10.5, 29.0], "elements": "O O Si O O O O O O Si Si O Si Si Si O O O Si O O O Si O O O Si Si O O Si O O O Si O Si O O Si O O O O O Si O Si O Si Si O O Si Si Si O O O O O Si O O O O Si Si O O O O Hf O O Hf Hf O O Hf O O O Hf O O O O O O O O O Hf O O O Hf Hf O O Hf O Hf O O Hf O Hf O Hf O O O Hf O Hf Hf O O O O O Hf Hf O Hf Hf Hf Hf O O O O O O Hf O O O O Hf O O O Yb Ba O Yb Yb O Ba Yb O Yb O O O O O O O Yb", "tags": "0111101110000010111110111110000101101110001000100110001101101110110101012112212111112221121122221122211112222121211112222211211211111122112222221111111111111111111", "positions_angstrom": [[4.499, 5.243, 7.947], [2.795, 3.038, 12.074], [7.972, 6.102, 12.322], [8.469, 5.501, 10.923], [3.267, 8.664, 12.164], [5.368, 9.921, 7.777], [8.165, 10.133, 13.354], [1.174, 8.308, 14.095], [10.378, 6.945, 9.807], [0.792, 3.009, 8.598], [7.914, 2.068, 6.323], [8.447, 5.785, 8.456], [2.76, 0.124, 5.583], [0.438, 2.083, 5.813], [8.803, 6.581, 9.769], [2.792, 8.955, 5.169], [2.205, 2.773, 9.432], [7.698, 7.812, 10.048], [1.256, 6.334, 10.435], [6.867, 7.928, 17.388], [3.382, 0.618, 11.569], [0.823, 3.657, 5.428], [6.201, 7.737, 10.715], [6.101, 0.998, 9.777], [1.459, 6.953, 11.894], [9.064, 0.512, 10.649], [2.301, 1.521, 12.418], [3.788, 9.513, 7.97], [1.086, 4.467, 7.879], [6.609, 2.054, 5.318], [2.963, 7.455, 6.0], [5.132, 6.969, 9.814], [4.731, 3.863, 5.693], [5.046, 3.771, 13.95], [3.999, 5.9, 9.336], [4.02, 1.155, 5.164], [2.571, 3.767, 10.666], [1.253, 4.742, 10.73], [7.494, 2.634, 14.409], [8.201, 5.135, 6.999], [9.337, 1.757, 5.57], [6.716, 5.608, 6.43], [8.76, 2.605, 12.052], [8.079, 3.522, 7.027], [2.84, 0.066, 7.202], [6.01, 0.874, 8.192], [3.91, 4.683, 10.424], [5.057, 2.26, 5.85], [9.622, 5.495, 6.229], [9.869, 1.815, 11.012], [5.82, 2.398, 14.217], [3.342, 8.028, 7.477], [1.396, 0.926, 5.122], [5.08, 5.308, 6.418], [3.905, 9.681, 11.098], [7.032, 7.185, 15.936], [7.493, 1.018, 7.514], [0.75, 1.488, 11.84], [9.8, 4.02, 14.049], [1.676, 6.366, 6.017], [2.527, 6.598, 9.445], [8.445, 3.483, 13.393], [10.122, 2.777, 9.695], [4.261, 6.503, 5.62], [3.482, 9.488, 9.566], [5.922, 6.033, 15.655], [0.707, 5.04, 6.366], [2.258, 7.731, 13.041], [0.707, 1.94, 7.395], [9.053, 7.007, 12.978], [5.08, 1.998, 7.463], [5.844, 1.145, 13.195], [8.659, 5.17, 22.151], [9.321, 3.615, 16.613], [2.973, 3.264, 19.064], [3.408, 2.583, 23.257], [6.908, 2.584, 23.259], [1.836, 9.744, 16.317], [5.157, 6.532, 23.632], [1.641, 9.554, 18.33], [1.644, 0.465, 19.945], [5.248, 7.865, 19.393], [7.203, 5.205, 18.095], [8.761, 9.344, 18.036], [-0.096, 9.306, 21.875], [8.66, 3.728, 23.681], [3.407, 9.306, 21.872], [1.263, 5.747, 15.761], [0.252, 3.188, 18.97], [3.412, 6.584, 21.673], [8.624, 6.742, 15.769], [3.516, 10.856, 18.053], [6.902, 9.305, 21.874], [8.652, 10.418, 22.158], [6.906, 6.586, 21.673], [8.653, 1.284, 23.631], [1.633, 5.509, 19.962], [-0.006, 6.874, 19.529], [5.155, 10.422, 22.161], [6.912, 4.056, 21.865], [1.657, 3.725, 23.674], [-0.255, 1.437, 19.626], [8.691, 9.785, 16.036], [9.932, 5.248, 15.691], [8.376, 2.437, 19.311], [-0.092, 6.586, 21.672], [5.16, 5.172, 22.15], [5.156, 1.287, 23.638], [-0.096, 7.829, 23.261], [8.553, 7.835, 19.418], [3.406, 7.83, 23.261], [5.149, 10.509, 20.048], [8.652, 8.974, 23.686], [5.108, 5.477, 20.021], [8.883, 4.181, 18.5], [1.688, 8.064, 19.815], [6.849, 6.598, 19.496], [-0.094, 2.583, 23.255], [1.655, 6.53, 23.628], [3.41, 4.054, 21.863], [1.656, 1.283, 23.628], [-0.096, 1.335, 21.672], [4.836, 9.62, 16.038], [6.855, 1.151, 19.599], [6.902, 7.83, 23.262], [6.448, 6.816, 12.082], [1.705, 4.2, 17.908], [1.655, 10.417, 22.156], [5.07, 9.354, 18.016], [3.392, 6.732, 19.487], [2.313, 1.16, 13.972], [-0.138, 5.555, 17.931], [3.106, 5.72, 17.733], [-0.168, 10.8, 18.006], [3.414, 1.335, 21.674], [1.656, 8.973, 23.684], [3.648, 1.586, 19.633], [8.782, 5.416, 20.108], [6.903, 1.336, 21.675], [-0.092, 4.055, 21.861], [5.153, 8.977, 23.69], [1.66, 5.169, 22.15], [8.656, 6.532, 23.63], [5.158, 3.73, 23.676], [8.685, 10.511, 20.003], [5.198, 5.797, 13.741], [-0.042, 1.479, 15.503], [6.89, 10.462, 17.975], [2.386, 7.536, 15.96], [7.19, 0.496, 11.562], [3.334, 6.89, 13.99], [5.083, 4.046, 17.255], [9.278, 8.627, 14.247], [6.908, 8.188, 14.666], [3.305, 0.82, 15.868], [0.059, 8.262, 17.92], [5.357, 1.752, 15.638], [7.463, 4.807, 13.157], [2.089, 2.721, 16.594], [5.444, 2.401, 19.153], [5.579, 9.201, 11.172], [3.269, 8.244, 17.91], [6.718, 10.285, 15.048]]}, "run_times": ["melt and quench of 2 cells with the learned potential PET-MAD, 64 runs (163 atoms): 3,443 to 9,035 s each on 4 vCPUs (AMD EPYC, Intel Xeon).", "r²SCAN relaxation in VASP, 128 runs (163 atoms): 1,469 to 5,126 s each on 16 vCPUs (AMD EPYC, Intel Xeon).", "HSE06 single point in VASP, 4 runs (163 atoms): 1,320 to 2,649 s each on 16 vCPUs (AMD EPYC, Intel Xeon)."]}